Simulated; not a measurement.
{"formula": "Pt3Te4", "space_group": "R-3m", "property": "dilute substitutional solute", "of": {"solute": "Si"}, "method": {"name": "r²SCAN+rVV10 supercell, relaxed in a fixed cell and corrected for its strain", "program": "dft", "known_error": "In pure non-magnetic metals, plain r²SCAN missed 22 measured heats of solution by 0.13 eV on average and up to 0.5, 32 changes of volume by 0.6 Å³ and up to 3.8, with transition metals' the worst, and 18 bindings with a vacancy by 0.07 eV and up to 0.2, and all three heats at saturation were 0.3 to 0.7 eV too high; no compound was checked."}, "notes": ["One atom of Si took the place of one of Te or Pt in a supercell of 49 atoms that repeats every 10.6 Å, and the atoms were relaxed in the fixed cell. Each of four unlike sites was calculated.", "An element's sites are numbered in the order in which the structure lists them.", "The values leave out spin–orbit coupling."], "structure": {"cell": {"a": 3.996, "c": 35.965}, "sites": [["Pt", "3a", 0, 0, 0], ["Pt", "6c", 0, 0, 0.1464], ["Te", "6c", 0, 0, 0.2949], ["Te", "6c", 0, 0, 0.4459]], "relaxed_in": "r²SCAN+rVV10", "starting_structure": "a measured one from the Crystallography Open Database"}, "values": {"replaces": "Te", "site": ["Te", "6c", 0, 0, 0.4459], "heat_of_solution_from_its_element_eV": -0.41, "chemical_potential_of_the_replaced_atom_for_that_heat_from_its_element_eV": -0.65, "heat_of_solution_at_saturation_eV": 1.46, "change_of_volume_Å3_per_solute_atom": -1.4}, "ground_state": {"method": "r²SCAN+rVV10", "program": "dft", "energy_above_hull_meV_per_atom": 0, "magnetic_order": "none"}, "notes_on_the_results": {"notes": ["Its heat of solution on Te2 is −0.41 eV, counted from Si (space group Fd-3m), so dissolving it gives off heat. That is for the growth of the host that favours the solute most, with a chemical potential, counted from the element at 0 K, of −0.65 eV for Te, in equilibrium with solid PtTe from the Materials Project. The heat would be 0.26 eV on Te1, 0.92 eV on Pt2 and 1.08 eV on Pt1, in the growth that favours each. So those differences needn't be site preferences. The Si prefers the site of Te2 to that of Pt2 by 1.50 eV where the host is grown poorest in Te, and the site of Te2 to that of Pt2 by 1.21 eV where it is poorest in Pt. At saturation the heat on Te2 is 1.46 eV, with chemical potentials, counted from the elements at 0 K, of −1.75 eV for Si and −0.53 eV for Te, in equilibrium with solid Pt₂Te₃ from the Materials Project and solid Pt₂Si from the Materials Project. The higher the heat at saturation, the less dissolves.", "With the Si on Te2, relaxing moves the nearest atoms: 3 Pt by 0.01 Å inwards. The Si ends 1.14 Å off the site, and as nearest neighbours has 6 Pt at 2.33 to 2.72 Å. By the cell's stress and the host's bulk modulus, each atom of Si would shrink the crystal by 1.4 Å³, or 6% of a mean atom's volume. This state has no moments, and no run started with one on the solute.", "On Te1 the Si would change the volume by −3.4 Å³, ends 0.56 Å off the site, and has 3 Pt at 2.39 Å. On Pt2 it would change the volume by +0.9 Å³, and has 3 Pt at 2.49 Å and 3 Te at 2.77 to 2.80 Å. On Pt1 it would change the volume by −0.5 Å³, and has 6 Te at 2.72 Å.", "No site between the atoms was calculated. Each cell was relaxed again after the Si had been pushed 0.3 Å off its place, so that no symmetry could hold it. That gained no more than 0.02 eV. A lower form may still have been missed. Zero-point motion and the entropy of vibrations are left out."]}, "run_times": {"this_property": ["Choice of a supercell: 4 s on 16 vCPUs (AMD EPYC).", "r²SCAN+rVV10 single point (7 atoms, 1,008 k-points): 28 s on 16 vCPUs (AMD EPYC).", "r²SCAN+rVV10 single point, 10 runs: from 37 s (7 atoms, 1,008 k-points) to 4.5 min (49 atoms, 144 k-points) on 16 vCPUs (AMD EPYC), summing to 22 min.", "r²SCAN+rVV10 relaxation in a fixed cell, 12 runs (49 atoms, 18 k-points): from 38 s (4 steps) to 2.4 min (10 steps) on 16 vCPUs (AMD EPYC), summing to 15 min.", "Together these used 10 vCPU-hours.", "Its runs, timed or not, include those on the perfect crystal, but not any shared ones behind its elements' energies and its competing phases."]}}